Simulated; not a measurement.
{"formula": "CuBr", "space_group": "F-43m", "property": "the optical frequencies, with the atoms that move in each", "method": {"name": "lattice dynamics at Γ, starting from the crystal as relaxed in SCAN", "program": "VASP 6.6.1", "run_in": "SCAN", "as_run": ["VASP calculated the vibrations at Γ from displacements in SCAN, for the relaxed crystal."], "in_general": "The harmonic frequencies at the zone centre of the primitive cell are calculated in the ground state's own method and magnetic order, for a metal or an insulator. They leave out the longitudinal shift, anharmonicity and the rest of the zone, so they can't show that a crystal is stable. Against 15 or more crystals' measurements, r²SCAN's and HSE06's highest frequency was typically 2 or 3% off, more if soft. Our DFT code gives the force constants, or VASP the forces on displaced atoms, from which our own scripts take them. The scripts impose the crystal's symmetry and the acoustic sum rule, and find the modes."}, "notes": ["VASP calculated the vibrations at Γ from displacements in SCAN, for the relaxed crystal."], "structure": {"cell": {"a": 5.641}, "sites": [["Cu", "4a", 0, 0, 0], ["Br", "4c", 0.25, 0.25, 0.25]], "relaxed_in": "SCAN", "starting_structure": "a measured one from the Crystallography Open Database"}, "values": {"lowest_optical_vibration_at_Γ_in_cm⁻¹": 126, "highest_vibration_at_Γ_without_the_longitudinal_shift_in_cm⁻¹": 126}, "notes_on_the_results": {"notes": ["Optical vibrations at Γ in cm⁻¹: 126 (×3). Its kinetic energy is 56% Cu and 44% Br. In a polar crystal these are the transverse frequencies.", "Each element's frequency in cm⁻¹, if one of its atoms moved in every primitive cell, all in step, with the other atoms held, as a root mean square over sites and directions: Cu 94 and Br 84. That leaves out the forces between an atom and its own copies, the nearest 4.0 Å away, so an atom that moved alone could be far faster. The root mean square of all the frequencies at Γ, with the three acoustic ones as zero, is 89 cm⁻¹."]}, "run_times": {"this_calculation": ["VASP, SCAN forces in one displaced cell for Γ phonons, 4 runs (2 atoms, 8×8×8 k-mesh): 58 to 90 s each on 16 vCPUs (AMD EPYC), summing to 4.7 min."]}}